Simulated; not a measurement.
{"formula": "Sc5MgZr4", "space_group": "P4/mmm", "property": "magnetic ground state among collinear orders", "method": {"name": "r²SCAN", "program": "dft", "known_error": "On metals with no moment on V to Ni or in an f shell in our tests, it told rightly whether a magnet has a net moment or is an antiferromagnet in 4 of 7, gave moments to 7 of 18 that have no magnetic order, and made weak magnets' moments several times too large. Its competing phases and elements may have used any of our builds. Put on one zero, their energies agreed within 0.13 meV per atom in nine of ten, but about one magnetic run in fifty ended in another state."}, "notes": ["The moments are spins alone, and a site's is that within a sphere whose radius is about 0.4 of its atom's shortest bond.", "A label such as Sc1 counts that element's sites, in the structure's order."], "caution": "Some of these results are doubtful; see the notes after them.", "structure": {"cell": {"a": 3.232, "c": 22.781}, "sites": [["Sc", "1a", 0, 0, 0], ["Sc", "2g", 0, 0, 0.1997], ["Sc", "2g", 0, 0, 0.3986], ["Mg", "1d", 0.5, 0.5, 0.5], ["Zr", "2h", 0.5, 0.5, 0.1007], ["Zr", "2h", 0.5, 0.5, 0.3036]], "relaxed_in": "r²SCAN", "starting_structure": "a calculated one from the Alexandria database"}, "values": {"magnetic_order": "antiferromagnetic", "kind_of_order_is_decided_in_this_method": false, "net_moment_μB_per_formula_unit": 0.0, "site_moments_μB": {"Sc1": [0.18, -0.18], "Sc2": [0.14, -0.14], "Sc3": [0.04, -0.04], "Zr2": [0.06, -0.06]}, "list_of_orders": [{"order": "the ground state's order (spins opposed in all of the Sc1–Sc2 pairs at 4.55 Å and all of the Sc2–Sc2 pairs at 13.68 Å)", "energy_meV_per_magnetic_atom": -0.3}, {"order": "parallel spins on Sc1 with Sc2 opposed", "energy_meV_per_magnetic_atom": 0}, {"order": "no moments", "energy_meV_per_magnetic_atom": 4.4}]}, "ground_state": {"method": "r²SCAN", "program": "dft", "energy_above_hull_meV_per_atom": 41}, "notes_on_the_results": {"notes": ["By their coarse meshes of k-points, the list's energies can be several meV off.", "The magnetic order is undecided, since the lowest states are too close to rank with confidence. The values are for one of them. Spins are parallel out to 3.23 Å, and opposed in all of the Sc1–Sc2 pairs at 4.55 Å and in none of the Sc1–Sc1 pairs at 4.57 Å. The spins form alternating (001) layers, 4.5 to 13.7 Å apart. DFT often gives a metal weak moments that the real one lacks, so this one's may not be real.", "This is the lowest state found from eight collinear starts. The list's distances and energies, per magnetic atom, are from rougher runs with fewer k-points, on the structure relaxed from parallel spins. With the full k-points, and relaxed only where that promised a gain, this state lies 0.3 meV per magnetic atom below the state whose large Sc spins are parallel. Relaxing this order promised next to no gain, so its structure is the one to which the parallel start relaxed. The atoms that count as magnetic here are 3/5 of the Sc."]}}